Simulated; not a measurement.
{"formula": "Mn3Fe9C4", "space_group": "P1", "property": "magnetic ground state among collinear orders", "method": {"name": "r²SCAN", "program": "dft", "known_error": "On metals of V to Ni other than oxides and halides in our tests, it told rightly whether a magnet has a net moment or is an antiferromagnet in 82 of 96, made strong magnets' net moments 14% too large on average, and gave moments to 13 of 22 that have no magnetic order. Its competing phases and elements may have used any of our builds. Put on one zero, their energies agreed within 0.13 meV per atom in nine of ten, but about one magnetic run in fifty ended in another state."}, "notes": ["The moments are spins alone, and a site's is that within a sphere whose radius is about 0.4 of its atom's shortest bond.", "A label such as Mn1 counts that element's sites, in the structure's order.", "Moments that are too large can reverse the polarisation's sign, as they do in iron.", "r²SCAN puts the magnetic metals Cr, Fe and Co too low in energy beside many of their compounds, so one that has been made can seem unstable, most of all where that element is among its competing phases.", "In our tests r²SCAN made most magnetic metals' net moments too large, a few by over half. A weak moment can be several times too large, and even a large one may not be real."], "caution": "Some of these results are doubtful; see the notes after them.", "values": {"magnetic_order": "ferromagnetic", "kind_of_order_is_decided_in_this_method": true, "net_moment_μB_per_formula_unit": 29.5, "magnetisation_T": 2.16, "site_moments_μB": {"Mn1": 2.56, "Mn2": 2.48, "Mn3": 2.57, "Fe1": 2.54, "Fe2": 2.44, "Fe3": 2.38, "Fe4": 2.51, "Fe5": 2.38, "Fe6": 2.37, "Fe7": 2.39, "Fe8": 2.39, "Fe9": 2.51, "C1": -0.21, "C2": -0.2, "C3": -0.2, "C4": -0.2}, "spin_polarisation_at_fermi_level_percent": -18, "list_of_orders": [{"order": "parallel spins", "energy_meV_per_magnetic_atom": 0}, {"order": "spins opposed in none of the Fe4–Fe5 pairs at 2.42 Å, none of the Fe1–Fe8 pairs at 2.42 Å, all of the Fe1–Mn2 pairs at 2.44 Å and none of the Fe6–Mn3 pairs at 2.46 Å", "energy_meV_per_magnetic_atom": 32}, {"order": "spins opposed in none of the Fe4–Fe5 pairs at 2.42 Å, none of the Fe1–Fe8 pairs at 2.42 Å, none of the Fe1–Mn2 pairs at 2.44 Å, none of the Fe6–Mn3 pairs at 2.46 Å and all of the Fe9–Mn1 pairs at 2.46 Å", "energy_meV_per_magnetic_atom": 47}, {"order": "spins opposed in all of the Fe4–Fe5 pairs at 2.42 Å, all of the Fe1–Fe8 pairs at 2.42 Å, all of the Fe1–Mn2 pairs at 2.44 Å and all of the Fe6–Mn3 pairs at 2.46 Å", "energy_meV_per_magnetic_atom": 87}, {"order": "Fe opposed to Mn (spins opposed in none of the Fe4–Fe5 pairs at 2.42 Å, none of the Fe1–Fe8 pairs at 2.42 Å, all of the Fe1–Mn2 pairs at 2.44 Å and all of the Fe6–Mn3 pairs at 2.46 Å)", "energy_meV_per_magnetic_atom": 97}]}, "structure": {"cell": {"a": 4.686, "b": 5.162, "c": 6.585, "alpha": 90.02, "beta": 85.82, "gamma": 90.06}, "sites": [["Mn", "1a", 0, 0, 0], ["Mn", "1a", 0.1864, 0.503, 0.6338], ["Mn", "1a", 0.6918, 0.6513, 0.5029], ["Fe", "1a", 0.1691, 0.4924, 1.0043], ["Fe", "1a", 0.1857, 0.7812, 0.3033], ["Fe", "1a", 0.5086, 0.8658, 0.8372], ["Fe", "1a", 0.5104, 0.1538, 0.144], ["Fe", "1a", 0.5101, 0.1356, 0.5115], ["Fe", "1a", 0.6823, 0.6347, 0.1299], ["Fe", "1a", 0.6642, 0.3606, 0.8157], ["Fe", "1a", 1.0241, 0.2799, 0.3234], ["Fe", "1a", 1.0112, 1, 0.6252], ["C", "1a", 0.2836, 0.193, 0.808], ["C", "1a", 0.4062, 0.4535, 0.3433], ["C", "1a", 0.7983, 0.949, 0.308], ["C", "1a", 0.8854, 0.6927, 0.8136]], "relaxed_in": "r²SCAN", "starting_structure": "a calculated one from the Alexandria database"}, "ground_state": {"method": "r²SCAN", "program": "dft", "energy_above_hull_meV_per_atom": 147}, "notes_on_the_results": {"notes": ["By their coarse meshes of k-points, the list's energies can be several meV off.", "The polarisation is averaged over about 0.1 eV, and is negative since it favours the minority spin.", "This is the lowest state found from 55 collinear starts. The list's distances and energies, per Mn or Fe atom, are from rougher runs with fewer k-points, on the structure relaxed from parallel spins. With the two compared states relaxed and with the full k-points, the best other state lies 22 meV per Mn or Fe atom higher. The list leaves out further states, from +59 up.", "The best other state, which lay at +32 meV per Mn or Fe atom in the rougher runs, has relaxed into a structure that differs from the ground state's by a strain of up to 7.1% and shifts of up to 0.25 Å. A start with parallel spins that is relaxed from there reaches no clearly lower form."]}}